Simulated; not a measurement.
{"formula": "Fe6OF11", "space_group": "Amm2", "property": "relaxed structure and formation energy", "method": {"name": "r²SCAN+U (U = 2.5 eV on Fe)", "program": "dft", "known_error": "On oxides and halides with a U in our tests, it missed measured formation enthalpies by 0.03 eV per atom and volumes by 1% on average. Its competing phases and elements may have used any of our builds. Put on one zero, their energies agreed within 0.13 meV per atom in nine of ten, but about one magnetic run in fifty ended in another state."}, "notes": ["A learned potential took the relaxation's first steps, and DFT finished it. No distortion of lower symmetry was looked for, except any that an order of spins or orbitals brings, so the crystal may be unstable against one.", "The hull is built from a list of measured and predicted phases of these elements, in the same method. Most of those were relaxed by a learned potential and then loosely by DFT, which in a few left the potential's cell as it was.", "The energies of the metals with a U, and of O₂, F₂ and Cl₂, each have a shift that is fitted to measured formation enthalpies.", "In our tests on fluorides of Cr and Co, the method favoured the metal's higher valence by about 0.2 eV per metal atom, which bears on the energy above the hull.", "A label such as Fe1 counts that element's sites, in the structure's order.", "The formation energy is relative to Fe's fitted energy, O₂'s fitted energy and F₂'s fitted energy.", "The relaxed crystal is itself among the listed phases, one from the Materials Project.", "In our tests on five chlorides and bromides, the gap in r²SCAN with a U was up to 1.5 eV too narrow. We have tested no fluoride, whose gap may be several eV too narrow.", "r²SCAN+U can choose the wrong magnetic order, or give one to a crystal that really has none."], "caution": "Some of these results are doubtful; see the notes after them.", "values": {"formation_energy_eV_per_atom": -2.453, "energy_above_hull_meV_per_atom": 15, "band_gap_eV": 0.53, "density_g_per_cm3": 4.31, "volume_Å3_per_atom": 11.99, "magnetic_order": "ferrimagnetic", "kind_of_order_is_decided_in_this_method": true, "net_moment_μB_per_formula_unit": 1.0, "dimensions_of_bonding": 3, "is_polar": true, "nearest_neighbours_Å": {"Fe–O": 1.92, "Fe–F": 1.98}, "neighbours": {"Fe1": "1 O at 1.95 Å and 5 F (1 at 2.03 and 4 at 2.12 Å) [FeOF₅ octahedron, angles 81 to 99°]", "Fe2, Fe3, Fe5 and Fe6": "6 F at 1.98 to 2.13 Å [FeF₆ octahedron, angles 80 to 100°]", "Fe4": "2 O at 1.92 Å and 4 F (2 at 1.99 and 2 at 2.19 Å) [FeO₂F₄ octahedron, uneven bonds, angles 76 to 114°]", "O": "3 Fe (2 at 1.92 and 1 at 1.95 Å)", "F1": "3 Fe (1 at 2.02 and 2 at 2.19 Å)", "F2, F3, F4, F5, F6, F7 and F8": "3 Fe at 1.98 to 2.13 Å"}, "shortest_distances_of_other_pairs_Å": {"Fe–Fe": 3.22}, "lowest_mixture_of_other_formulas": [{"formula": "FeF2", "space_group": "P4_2/mnm", "share_of_atoms": 0.833, "formation_energy_eV_per_atom": -2.537, "structure_is_from": "the Materials Project"}, {"formula": "Fe2O3", "space_group": "R-3c", "share_of_atoms": 0.093, "formation_energy_eV_per_atom": -1.703, "structure_is_from": "the Materials Project"}, {"formula": "FeF3", "space_group": "R-3c", "share_of_atoms": 0.074, "formation_energy_eV_per_atom": -2.638, "structure_is_from": "the Materials Project"}], "energy_above_that_mixture_meV_per_atom": 15}, "structure": {"cell": {"a": 3.215, "b": 6.721, "c": 19.976}, "sites": [["Fe", "2a", 0, 0, 0], ["Fe", "2a", 0, 0, 0.3257], ["Fe", "2a", 0, 0, 0.6631], ["Fe", "2b", 0.5, 0, 0.1498], ["Fe", "2b", 0.5, 0, 0.4939], ["Fe", "2b", 0.5, 0, 0.8312], ["O", "2a", 0, 0, 0.0975], ["F", "2a", 0, 0, 0.2244], ["F", "2a", 0, 0, 0.4256], ["F", "2a", 0, 0, 0.564], ["F", "2a", 0, 0, 0.7621], ["F", "2a", 0, 0, 0.8983], ["F", "4e", 0.5, 0.2019, 0.3262], ["F", "4e", 0.5, 0.2052, 0.9939], ["F", "4e", 0.5, 0.2076, 0.6648]], "relaxed_in": "r²SCAN+U (U = 2.5 eV on Fe)", "before_relaxation": {"source": "a calculated one from the Materials Project", "space_group": "Amm2", "cell": {"a": 3.184, "b": 6.871, "c": 20.374}, "sites": [["Fe", "2a", 0, 0, 0], ["Fe", "2a", 0, 0, 0.325], ["Fe", "2a", 0, 0, 0.6611], ["Fe", "2b", 0.5, 0, 0.1542], ["Fe", "2b", 0.5, 0, 0.4933], ["Fe", "2b", 0.5, 0, 0.83], ["O", "2a", 0, 0, 0.0993], ["F", "2a", 0, 0, 0.2202], ["F", "2a", 0, 0, 0.4246], ["F", "2a", 0, 0, 0.562], ["F", "2a", 0, 0, 0.7609], ["F", "2a", 0, 0, 0.8967], ["F", "4e", 0.5, 0.2003, 0.3246], ["F", "4e", 0.5, 0.201, 0.9924], ["F", "4e", 0.5, 0.2082, 0.6623]]}}, "notes_on_the_results": {"notes": ["Through its 1 O and 5 F, Fe1 shares edges with 2 Fe, and corners with 8 Fe (Fe–O/F–Fe 123 to 131°). Through their 6 F, Fe2, Fe3, Fe5 and Fe6 each share edges with 2 Fe, and corners with 8 Fe (Fe–F–Fe 130 to 133°). Through its 2 O and 4 F, Fe4 shares edges with 2 Fe, and corners with 8 Fe (Fe–O/F–Fe 123 to 133°).", "Another structure of this formula, one from the Materials Project in space group Cm, lies 8 meV per atom above the crystal.", "Occupations of the d shells' natural orbitals, out of 1 for each spin, with U = 2.5 eV on Fe: Fe1, majority 1.00 × 3, 0.99, 0.98 and minority 0.99, 0.12, 0.06, 0.04 × 2; Fe2, majority 1.00 × 4, 0.99 and minority 0.99, 0.10, 0.06, 0.03 × 2; Fe3, majority 1.00 × 3, 0.99 × 2 and minority 1.00, 0.10, 0.06, 0.03 × 2; Fe4, majority 1.00, 0.99 × 4 and minority 0.23, 0.21, 0.13, 0.10, 0.09. Other sites are left out.", "The electrons with a U may settle in several states, and this is the lowest that a search found in this cell.", "Whether the band gap is direct is left open, since the calculated cell is nearly 3 copies of a smaller one, whose bands it folds together."]}, "run_times": {"relaxation_and_ground_state": ["The learned potential PET-OMat, first guess at the structure, which DFT may not use (18 atoms): 9 s on 4 vCPUs (Intel Xeon).", "r²SCAN+U single point, 31 runs (18 atoms): from 23 s (24 k-points, spin-polarised, light settings) to 61 s (56 k-points, spin-polarised, light settings) on 4 vCPUs (Intel Xeon), summing to 18 min.", "r²SCAN+U single point, 30 runs (spin-polarised): from 9 s (36 atoms, 28 k-points, light settings) to 64 s (36 atoms, 84 k-points) on 16 vCPUs, summing to 14 min.", "r²SCAN+U search for the lowest filling of the orbitals, 2 runs (18 atoms, 15 k-points, spin-polarised, light settings): 45 s to 7.4 min each on 4 vCPUs (Intel Xeon).", "r²SCAN+U relaxation, 3 runs (spin-polarised): from 30 s (18 atoms, 84 k-points, 7 steps) to 78 s (36 atoms, 42 k-points, 5 steps) on 16 vCPUs (Intel Xeon), summing to 2.4 min.", "r²SCAN+U single point with band energies, 2 runs (18 atoms, 168 k-points, spin-polarised): 21 s (bands at 120 k-points) and 40 s (bands at 25 k-points) on 16 vCPUs.", "Together these used 6.5 vCPU-hours."]}}